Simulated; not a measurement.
{"formula": "SrPdAuGa2", "space_group": "I-4m2", "property": "plasma frequency and Fermi velocity", "method": {"name": "r²SCAN", "program": "The DFT code and BoltzTraP2 26.3.1", "known_error": "In our tests on 28 metals, its plasma frequencies missed the measured ones by 13% in the median and were mostly too high, most of all in the magnets Fe and FeSn, at 1.7 and 2.6 times the measured."}, "notes": ["BoltzTraP2 interpolated the bands from 452 irreducible k-points. The sums over the Fermi surface are at 300 K, without spin–orbit coupling. The plasma frequency is Drude's, unscreened. All electrons are taken to have one mean free path λ, which isn't calculated. Correlations that make electrons heavier are left out."], "structure": {"cell": {"a": 4.559, "c": 10.028}, "sites": [["Sr", "2a", 0, 0, 0], ["Pd", "2c", 0, 0.5, 0.25], ["Au", "2d", 0, 0.5, 0.75], ["Ga", "4e", 0, 0, 0.3685]], "relaxed_in": "r²SCAN", "starting_structure": "a calculated one from the Alexandria database"}, "values": {"plasma_frequency_eV": 5.42, "rms_fermi_velocity_1e5_m_per_s": 7.72, "resistivity_times_mean_free_path_1e-16_ohm_m2": 13.5, "lowest_plasma_frequency_eV": 5.11, "highest_plasma_frequency_eV": 5.57, "resistivity_times_mean_free_path_along_best_axis_1e-16_ohm_m2": 12.2, "resistivity_times_mean_free_path_along_worst_axis_1e-16_ohm_m2": 17.1}, "ground_state": {"method": "r²SCAN", "program": "dft", "energy_above_hull_meV_per_atom": 41, "magnetic_order": "none"}, "notes_on_the_results": {"notes": ["The plasma frequency is 5.57 eV in the ab plane and 5.11 along c, with a root mean square of 5.42. On their own k-mesh, these sums have 0.39 states per eV and atom at the Fermi level.", "The resistivity times λ is 12.2 × 10⁻¹⁶ Ω m² in the ab plane and 17.1 along c, with a harmonic mean of 13.5.", "The remaining notes are on the crystal's structure and ground state.", "The crystal lies 41 meV per atom above another structure of this formula, one from OQMD in space group P4/nmm."]}, "run_times": {"this_property": ["r²SCAN single point with band energies, 4 runs (5 atoms, 432 k-points): from 25 s (bands at 84 k-points) to 52 s (bands at 320 k-points) on 4 vCPUs (Intel Xeon), summing to 2.5 min.", "r²SCAN single point with band energies (5 atoms, 432 k-points, bands at 452 k-points): 26 s on 16 vCPUs (Intel Xeon).", "BoltzTraP2, band interpolation and Boltzmann transport, 3 runs (5 atoms, 4 bands): from 11 s (180 irreducible k-points) to 14 s (452 irreducible k-points) on 4 vCPUs (Intel Xeon), summing to 39 s.", "Together these used 20 vCPU-minutes."]}}